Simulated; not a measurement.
{"formula": "HfZrCo2", "space_group": "P4/mmm", "property": "relaxed structure and formation energy", "method": {"name": "r²SCAN", "program": "dft", "known_error": "On magnetic metals in our tests, it missed measured formation enthalpies by 0.08 eV per atom and volumes by 2% on average. Its competing phases and elements may have used any of our builds. Put on one zero, their energies agreed within 0.13 meV per atom in nine of ten, but about one magnetic run in fifty ended in another state."}, "notes": ["A learned potential took the relaxation's first steps, and DFT finished it. No distortion of lower symmetry was looked for, except any that an order of spins or orbitals brings, so the crystal may be unstable against one.", "The values with spin–orbit coupling rest on a further run, with no atom moved and the spins started along c. All the others leave it out.", "The hull is built from a list of measured and predicted phases of these elements, in the same method. Most of those were relaxed by a learned potential and then loosely by DFT, which in a few left the potential's cell as it was.", "In our tests the cohesive energies of 22 transition metals missed by 0.4 eV per atom on average, and a compound carries its elements' errors in proportion.", "The states at the Fermi level are averaged over about 0.1 eV.", "The formation energy is relative to hcp Hf, ω-Zr (lower in r²SCAN than its usual form) and ferromagnetic fcc Co (lower in r²SCAN than its usual form).", "r²SCAN puts the magnetic metals Cr, Fe and Co too low in energy beside many of their compounds, so one that has been made can seem unstable, most of all where that element is among its competing phases. In our tests, the formation energies of CoSb, Co₂P, Zr₂Co, HfCo₂, FeGe, FeSi and Cr₃Si lay about 0.1 to 0.2 eV per atom above measured ones, but those of Pt's alloys with Cr or Fe (CrPt₃, FePt, FePt₃ and Fe₃Pt) lay about as far below.", "r²SCAN can give a metal moments that are too large, or that the real one lacks, and can choose the wrong order."], "structure": {"cell": {"a": 3.187, "c": 6.386}, "sites": [["Hf", "1a", 0, 0, 0], ["Zr", "1b", 0, 0, 0.5], ["Co", "2h", 0.5, 0.5, 0.2452]], "relaxed_in": "r²SCAN", "before_relaxation": {"source": "a calculated one from the Alexandria database", "space_group": "P4/mmm", "cell": {"a": 3.174, "c": 6.385}, "sites": [["Hf", "1a", 0, 0, 0], ["Zr", "1b", 0, 0, 0.5], ["Co", "2h", 0.5, 0.5, 0.2428]]}}, "values": {"formation_energy_eV_per_atom": -0.363, "energy_above_hull_meV_per_atom": 2, "cohesive_energy_eV_per_atom": 5.74, "band_gap_eV": 0.0, "states_at_fermi_level_per_eV_per_atom": 0.47, "unenhanced_sommerfeld_coefficient_mJ_per_K2_per_mol_of_atoms": 1.1, "density_g_per_cm3": 9.92, "volume_Å3_per_atom": 16.21, "magnetic_order": "ferromagnetic", "kind_of_order_is_decided_in_this_method": true, "net_moment_μB_per_formula_unit": 1.95, "formation_energy_with_spin_orbit_eV_per_atom": -0.368, "band_gap_with_spin_orbit_eV": 0.0, "states_at_fermi_level_with_spin_orbit_per_eV_per_atom": 0.45, "dimensions_of_bonding": 3, "is_polar": false, "nearest_neighbours_Å": {"Hf–Co": 2.74, "Zr–Co": 2.78}, "neighbours": {"Hf": "8 Co at 2.74 Å, 4 Hf at 3.19 Å and 2 Zr at 3.19 Å", "Zr": "8 Co at 2.78 Å, 4 Zr at 3.19 Å and 2 Hf at 3.19 Å", "Co": "4 Hf at 2.74 Å, 4 Zr at 2.78 Å and 6 Co (1 at 3.13, 4 at 3.19 and 1 at 3.25 Å)"}, "lowest_mixture_of_other_formulas": [{"formula": "HfCo", "space_group": "Pm-3m", "share_of_atoms": 0.5, "formation_energy_eV_per_atom": -0.412, "structure_is_from": "the Materials Project"}, {"formula": "ZrCo", "space_group": "Pm-3m", "share_of_atoms": 0.5, "formation_energy_eV_per_atom": -0.318, "structure_is_from": "the Materials Project"}], "energy_above_that_mixture_meV_per_atom": 2}, "notes_on_the_results": {"notes": ["Another structure of this formula, one from the Materials Project in space group Fm-3m, lies 1 meV per atom above the crystal, which counts as a tie, and has nearly the same volume."]}, "run_times": {"relaxation_and_ground_state": ["The learned potential PET-OMat, first guess at the structure, which DFT may not use (4 atoms): 8 s on 4 vCPUs (AMD EPYC).", "r²SCAN single point, 16 runs: from 8 s (4 atoms, 648 k-points, light settings) to 41 s (8 atoms, 360 k-points, spin-polarised, light settings) on 4 vCPUs (Intel Xeon), summing to 5.6 min.", "r²SCAN single point, 4 runs (8 atoms, spin-polarised): from 20 s to 32 s (both of those: 640 k-points) on 16 vCPUs, summing to 1.7 min.", "r²SCAN relaxation (4 atoms, 576 k-points, spin-polarised, 5 steps): 29 s on 4 vCPUs (Intel Xeon).", "r²SCAN relaxation, 7 runs (spin-polarised): from 9 s (8 atoms, 256 k-points, 5 steps) to 32 s (4 atoms, 3,468 k-points, 5 steps) on 16 vCPUs, summing to 1.9 min.", "r²SCAN single point with band energies (4 atoms, 3,468 k-points, bands at 306 k-points, spin-polarised): 21 s on 16 vCPUs (Intel Xeon).", "r²SCAN single point with density of states (4 atoms, 2,250 k-points, spin-polarised): 52 s on 4 vCPUs (Intel Xeon).", "r²SCAN+SOC single point with density of states (4 atoms, 2,250 k-points): 33 s on 16 vCPUs (Intel Xeon).", "Together these used 1.7 vCPU-hours."]}}